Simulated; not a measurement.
{"formula": "ErZn", "space_group": "Pm-3m", "property": "pair of antisites", "of": {"defect": "Er and Zn on each other's sites", "charge": 0}, "method": {"name": "r²SCAN supercell, relaxed in a fixed cell", "program": "our DFT code", "known_error": "It wasn't checked against measurement; in our tests larger cells changed it by up to 0.52 eV, and may change it by more where the two atoms aren't neighbours or leave their sites."}, "notes": ["Two nearby atoms of unlike elements, from among Er and Zn, were exchanged in a supercell of 54 atoms that repeats every 10.5 Å, and all atoms were relaxed in the fixed cell.", "The remaining notes are on the crystal's structure and ground state.", "Er is calculated as trivalent, with its 4f electrons held in the core, so their moment and levels are left out. Its PAW file is pslibrary's, regenerated with an added f projector that was set by agreement with VASP."], "caution": "Some of these results are doubtful; see the notes after them.", "structure": {"cell": {"a": 3.509}, "sites": [["Er", "1a", 0, 0, 0], ["Zn", "1b", 0.5, 0.5, 0.5]], "relaxed_in": "r²SCAN", "starting_structure": "a calculated one from the Materials Project"}, "values": {"energy_to_exchange_two_nearby_atoms_eV": 2.28}, "ground_state": {"method": "r²SCAN", "program": "our DFT code", "energy_above_hull_meV_per_atom": 0, "magnetic_order_without_4f_moments": "none"}, "notes_on_the_results": {"notes": ["The pair is Er–Zn (3.04 Å), whose exchange takes 2.28 eV.", "The mean distance to the atoms that were nearest to each site goes from 3.04 to 2.99 Å with Zn on Er's site (7 Zn and 1 Er, which end at 2.54 to 3.33 Å) and from 3.04 to 3.29 Å with Er on Zn's site (1 Zn and 7 Er, which end at 2.93 to 3.84 Å). Those atoms are each site's nearest before the swap, and needn't be so afterwards. The distances that shorten by 0.4 Å or more, to under 3.6 Å, are 6 Er–Zn from 3.51 to 3.00 Å and 1 Zn–Zn from 3.04 to 2.54 Å. In all, 1 Zn and 1 Er move by 0.8 to 0.9 Å.", "One Zn lies 5.8 Å away, about as far as the supercell reaches, yet its bond to one Er, which is 5.0 Å from the defect, goes from 3.04 to 3.14 Å. So the distortion may be that of the defect and its copies together, and a lone one's may differ. A learned potential (PET-OMat) gave DFT its first guess, and found no other low minimum by pushing the atoms around this pair, leaving aside any in which it goes back."]}, "run_times": {"this_property": ["The learned potential PET-OMat, relaxations of a supercell with an antisite pair (54 atoms, 1 defect position): 23 s on 16 vCPUs (AMD EPYC).", "Our DFT code, r²SCAN relaxation in a fixed cell, 2 runs (54 atoms, 3×3×3 k-mesh): 74 s (5 steps) and 80 s (4 steps) on 16 vCPUs (Intel Xeon).", "Our DFT code, r²SCAN single point, 2 runs (2 atoms): 4 s (9×9×9 k-mesh) and 11 s (3,456 k-points) on 4 vCPUs (Intel Xeon).", "Our DFT code, r²SCAN single point (54 atoms, 128 k-points): 2.4 min on 16 vCPUs (Intel Xeon).", "Together these used 87 vCPU-minutes.", "Its runs, timed or not, include those on the perfect crystal."]}}